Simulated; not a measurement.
{"series": "XPS shifts: added H atoms in amorphous In–Ga oxides", "what_changes": "Ga's share of the cations, and the rate of cooling where the members' names differ in it", "about": "These values are gathered from the members' own records, and the series may have further members that aren't given here. A pair of members is compared in the methods that have both. The methods disagree on it if two put it in opposite orders, each by more than any stated margin, and it's otherwise too close to tell if one is within that margin. Signs are counted likewise. A percentage is null where the mean size is within the margin. Agreement between methods doesn't show that they're right.", "quantities": [{"quantity": "the mean over a film of the In 3d shift of a metal with a share of the trapped electrons at charge −1 (with two electrons trapped on metals), with the hole, in eV", "methods_and_checks": ["Plane-wave PAW DFT in VASP 6.6.1, with the potentials In_d, Ga_d_GW, Zn, O and H, at 450 eV, in a periodic amorphous cell of about 72 metal atoms, made self-consistent at the one k-point (¼, ¼, ¼). Each run begins with a rough one in PBEsol, which in a charged cell gives a BRMIX warning, as it starts from neutral atoms. Every run is a single point at a structure that r²SCAN relaxed in our DFT code, in a cell that a learned potential had quenched. A defect's structure is a minimum from a search about one site. It needn't be the lowest there, nor its charge the stable one. The cell has one defect for about 100 O, and a uniform background cancels any charge. Its O are matched to the perfect film's by the least movement, which also names any vacant site, and a distance from the defect is from the nearest of that site and its H. r²SCAN and LAK are meta-GGAs, and HSE06 is a screened hybrid. A shift is a core electron's binding energy, as XPS sees it, less its element's mean in the perfect cell. An initial-state shift has no hole, and is that of the depth of r²SCAN's 1s level, for the metals too. A shift with the hole comes from the cost in total energy of taking an electron from one atom's O 1s, In 3d, Ga 2p or Zn 2p shell and out of the cell, while the valence electrons relax, without spin, and the atoms and the other core electrons are held. That cost less the 1s level's depth is set against its mean over eight O, or two atoms of that metal, drawn at random from the perfect cell, and the difference is added to the initial-state shift. A defect's cell is aligned with the perfect one on the levels of the half of the atoms that lie furthest from the defect. The atoms described are any hydroxyl's O, the nearest metal to any H on metal and, where electrons are trapped, the nearby metal or pair of metals whose spheres gain most s electrons in r²SCAN. Beside an H, those must also match the metals that hold the electrons in our DFT code. If that leaves no O or no metal, the most changed one is added, which is that within 4 Å whose 1s level the defect moves most, up or down. In, Ga and Zn count as bonded to O within 2.65, 2.35 and 2.5 Å, and to H within 2.45, 2.2 and 2.25, and H to O within 1.3. An initial-state shift can have the wrong sign beside a defect: in our first 450 or so defects, r²SCAN's hole added 0.4 to 1.0 eV at a hydroxyl, and took 0.3 to 1.0 eV from a metal with trapped electrons, 0.2 ± 0.1 from a hydride's metal and 0.1 ± 0.2 from an O beside a vacancy. Beside a charged defect that was alone, with no free carriers, the shifts would be roughly 0.2 eV higher for each positive charge and lower for each negative one, which can be 100% of them, and that isn't added. The few drawn atoms leave the zero of the shifts with a hole unsure by about 0.04 eV, or 8% of a shift of 0.5 eV. In five defects' cells, a cutoff of 600 eV or four k-points moved r²SCAN's shifts by at most 0.01 eV, or 2% of their mean size. Between gases, such shifts were within about 5% of those of PySCF with all electrons, though each metal had only two or three gases. No larger cell was tried, and no second code has repeated a film. Against hydroxyls' measured O 1s shifts in eight crystalline hydroxides and oxyhydroxides, r²SCAN's were 14% (0.16 eV) off on average, mostly too small, which passes our bar of 25%. LAK's and HSE06's were 12% off. In amorphous InGaZnO₄, ZnGa₂O₄ and ZnAl₂O₄, seven separations of O 1s from a metal's line, less the same in that metal's own oxide, were 92% (0.23 eV) off in r²SCAN, which misses that bar, though the sources themselves scatter by 0.1 to 0.3 eV. The shifts of metal–metal bonds in GaSe and InSe had the right sign and were 33% too small, but are too few for a test. No shift at a vacancy or a hydride was checked. Sites with no such form, which can be most of them, give no value. Two sites that lead to one form count once, and a quantity is over those that have it in all its methods. The methods share their atoms, so they can agree on a difference that is only the sample's scatter."], "members": [{"member": "In:Ga:Zn = 1:0:0, cooled at 30 K/ps", "note": "Over 63 values, with a standard error of about 0.03. In 49, the form is shallow in r²SCAN, and may ionise in a larger cell. In 46, the form leaves a lasting rearrangement of the film. In 63, the form is of a sort that in HSE06 is almost never as stable as charge +1, except in Ga-rich films with no In. In 8, the form relaxes to another structure in HSE06. In 19, the form lies over another that a wider search found at its site.", "r²SCAN": -0.28}, {"member": "In:Ga:Zn = 3:1:0, cooled at 10 K/ps", "note": "Over 48 values, with a standard error of about 0.04. In 32, the form is shallow in r²SCAN, and may ionise in a larger cell. In 48, the form is of a sort that in HSE06 is almost never as stable as charge +1, except in Ga-rich films with no In. In 25, the form leaves a lasting rearrangement of the film. In 2, the form relaxes to another structure in HSE06. In 4, the form lies over another that a wider search found at its site.", "LAK": -0.45, "HSE06": -0.48}, {"member": "In:Ga:Zn = 2:1:0, cooled at 10 K/ps", "note": "Over 48 values, with a standard error of about 0.04. In 48, the form is of a sort that in HSE06 is almost never as stable as charge +1, except in Ga-rich films with no In. In 5, the form relaxes to another structure in HSE06. In 22, the form is shallow in r²SCAN, and may ionise in a larger cell. In 7, the form lies over another that a wider search found at its site. In 21, the form leaves a lasting rearrangement of the film.", "r²SCAN": -0.43, "LAK": -0.45, "HSE06": -0.49}, {"member": "In:Ga:Zn = 1:1:0, cooled at 10 K/ps", "note": "Over 47 values, with a standard error of about 0.04. In 33, the form leaves a lasting rearrangement of the film. In 47, the form is of a sort that in HSE06 is almost never as stable as charge +1, except in Ga-rich films with no In. In 13, the form is shallow in r²SCAN, and may ionise in a larger cell. In 3, the form relaxes to another structure in HSE06. In 5, the form lies over another that a wider search found at its site.", "r²SCAN": -0.44, "LAK": -0.45, "HSE06": -0.48}, {"member": "In:Ga:Zn = 1:2:0, cooled at 10 K/ps", "note": "Over 40 values, with a standard error of about 0.04. In 25, the form leaves a lasting rearrangement of the film. In 40, the form is of a sort that in HSE06 is almost never as stable as charge +1, except in Ga-rich films with no In. In 7, the form lies over another that a wider search found at its site. In 6, the form is shallow in r²SCAN, and may ionise in a larger cell. In 1, the form relaxes to another structure in HSE06.", "LAK": -0.42, "HSE06": -0.46}, {"member": "In:Ga:Zn = 1:5:0, cooled at 10 K/ps", "note": "Over 23 values, with a standard error of about 0.04. In 23, the form is of a sort that in HSE06 is almost never as stable as charge +1, except in Ga-rich films with no In. In 12, the form leaves a lasting rearrangement of the film. In 4, the form lies over another that a wider search found at its site. In 1, the form is shallow in r²SCAN, and may ionise in a larger cell.", "r²SCAN": -0.44, "LAK": -0.45, "HSE06": -0.49}]}, {"quantity": "the mean over a film of the In 3d shift of the most changed metal within 4 Å at charge +1, with the hole, in eV", "methods_and_checks": ["Plane-wave PAW DFT in VASP 6.6.1, with the potentials In_d, Ga_d_GW, Zn, O and H, at 450 eV, in a periodic amorphous cell of about 72 metal atoms, made self-consistent at the one k-point (¼, ¼, ¼). Each run begins with a rough one in PBEsol, which in a charged cell gives a BRMIX warning, as it starts from neutral atoms. Every run is a single point at a structure that r²SCAN relaxed in our DFT code, in a cell that a learned potential had quenched. A defect's structure is a minimum from a search about one site. It needn't be the lowest there, nor its charge the stable one. The cell has one defect for about 100 O, and a uniform background cancels any charge. Its O are matched to the perfect film's by the least movement, which also names any vacant site, and a distance from the defect is from the nearest of that site and its H. r²SCAN and LAK are meta-GGAs, and HSE06 is a screened hybrid. A shift is a core electron's binding energy, as XPS sees it, less its element's mean in the perfect cell. An initial-state shift has no hole, and is that of the depth of r²SCAN's 1s level, for the metals too. A shift with the hole comes from the cost in total energy of taking an electron from one atom's O 1s, In 3d, Ga 2p or Zn 2p shell and out of the cell, while the valence electrons relax, without spin, and the atoms and the other core electrons are held. That cost less the 1s level's depth is set against its mean over eight O, or two atoms of that metal, drawn at random from the perfect cell, and the difference is added to the initial-state shift. A defect's cell is aligned with the perfect one on the levels of the half of the atoms that lie furthest from the defect. The atoms described are any hydroxyl's O, the nearest metal to any H on metal and, where electrons are trapped, the nearby metal or pair of metals whose spheres gain most s electrons in r²SCAN. Beside an H, those must also match the metals that hold the electrons in our DFT code. If that leaves no O or no metal, the most changed one is added, which is that within 4 Å whose 1s level the defect moves most, up or down. In, Ga and Zn count as bonded to O within 2.65, 2.35 and 2.5 Å, and to H within 2.45, 2.2 and 2.25, and H to O within 1.3. An initial-state shift can have the wrong sign beside a defect: in our first 450 or so defects, r²SCAN's hole added 0.4 to 1.0 eV at a hydroxyl, and took 0.3 to 1.0 eV from a metal with trapped electrons, 0.2 ± 0.1 from a hydride's metal and 0.1 ± 0.2 from an O beside a vacancy. Beside a charged defect that was alone, with no free carriers, the shifts would be roughly 0.2 eV higher for each positive charge and lower for each negative one, which can be 100% of them, and that isn't added. The few drawn atoms leave the zero of the shifts with a hole unsure by about 0.04 eV, or 8% of a shift of 0.5 eV. In five defects' cells, a cutoff of 600 eV or four k-points moved r²SCAN's shifts by at most 0.01 eV, or 2% of their mean size. Between gases, such shifts were within about 5% of those of PySCF with all electrons, though each metal had only two or three gases. No larger cell was tried, and no second code has repeated a film. Against hydroxyls' measured O 1s shifts in eight crystalline hydroxides and oxyhydroxides, r²SCAN's were 14% (0.16 eV) off on average, mostly too small, which passes our bar of 25%. LAK's and HSE06's were 12% off. In amorphous InGaZnO₄, ZnGa₂O₄ and ZnAl₂O₄, seven separations of O 1s from a metal's line, less the same in that metal's own oxide, were 92% (0.23 eV) off in r²SCAN, which misses that bar, though the sources themselves scatter by 0.1 to 0.3 eV. The shifts of metal–metal bonds in GaSe and InSe had the right sign and were 33% too small, but are too few for a test. No shift at a vacancy or a hydride was checked. Sites with no such form, which can be most of them, give no value. Two sites that lead to one form count once, and a quantity is over those that have it in all its methods. The methods share their atoms, so they can agree on a difference that is only the sample's scatter."], "members": [{"member": "In:Ga:Zn = 1:0:0, cooled at 30 K/ps", "note": "Over 29 values, with a standard error of about 0.05. In 3, the form relaxes to another structure in HSE06. In 4, the form lies over another that a wider search found at its site. In 3, the form leaves a lasting rearrangement of the film.", "LAK": 0.28, "HSE06": 0.28}, {"member": "In:Ga:Zn = 3:1:0, cooled at 10 K/ps", "note": "Over 25 values, with a standard error of about 0.06. In 9, the form leaves a lasting rearrangement of the film. In 3, the form lies over another that a wider search found at its site.", "LAK": 0.2}, {"member": "In:Ga:Zn = 2:1:0, cooled at 10 K/ps", "note": "Over 19 values, with a standard error of about 0.06. In 3, the form leaves a lasting rearrangement of the film. In 1, the form lies over another that a wider search found at its site."}, {"member": "In:Ga:Zn = 1:1:0, cooled at 10 K/ps", "note": "Over 19 values, with a standard error of about 0.06. In 2, the form lies over another that a wider search found at its site. In 7, the form leaves a lasting rearrangement of the film.", "r²SCAN": 0.3}, {"member": "In:Ga:Zn = 1:2:0, cooled at 10 K/ps", "note": "Over 11 values, with a standard error of about 0.08. In 2, the form lies over another that a wider search found at its site. In 5, the form leaves a lasting rearrangement of the film. In 1, the form relaxes to another structure in HSE06."}, {"member": "In:Ga:Zn = 1:5:0, cooled at 10 K/ps", "note": "Over 8 values, with a standard error of about 0.09. In 3, the form leaves a lasting rearrangement of the film.", "r²SCAN": -0.05, "LAK": -0.05, "HSE06": -0.05}]}, {"quantity": "the mean over a film of the In 3d shift of the nearest metal to an H on metal at charge −1, with the hole, in eV", "methods_and_checks": ["Plane-wave PAW DFT in VASP 6.6.1, with the potentials In_d, Ga_d_GW, Zn, O and H, at 450 eV, in a periodic amorphous cell of about 72 metal atoms, made self-consistent at the one k-point (¼, ¼, ¼). Each run begins with a rough one in PBEsol, which in a charged cell gives a BRMIX warning, as it starts from neutral atoms. Every run is a single point at a structure that r²SCAN relaxed in our DFT code, in a cell that a learned potential had quenched. A defect's structure is a minimum from a search about one site. It needn't be the lowest there, nor its charge the stable one. The cell has one defect for about 100 O, and a uniform background cancels any charge. Its O are matched to the perfect film's by the least movement, which also names any vacant site, and a distance from the defect is from the nearest of that site and its H. r²SCAN and LAK are meta-GGAs, and HSE06 is a screened hybrid. A shift is a core electron's binding energy, as XPS sees it, less its element's mean in the perfect cell. An initial-state shift has no hole, and is that of the depth of r²SCAN's 1s level, for the metals too. A shift with the hole comes from the cost in total energy of taking an electron from one atom's O 1s, In 3d, Ga 2p or Zn 2p shell and out of the cell, while the valence electrons relax, without spin, and the atoms and the other core electrons are held. That cost less the 1s level's depth is set against its mean over eight O, or two atoms of that metal, drawn at random from the perfect cell, and the difference is added to the initial-state shift. A defect's cell is aligned with the perfect one on the levels of the half of the atoms that lie furthest from the defect. The atoms described are any hydroxyl's O, the nearest metal to any H on metal and, where electrons are trapped, the nearby metal or pair of metals whose spheres gain most s electrons in r²SCAN. Beside an H, those must also match the metals that hold the electrons in our DFT code. If that leaves no O or no metal, the most changed one is added, which is that within 4 Å whose 1s level the defect moves most, up or down. In, Ga and Zn count as bonded to O within 2.65, 2.35 and 2.5 Å, and to H within 2.45, 2.2 and 2.25, and H to O within 1.3. An initial-state shift can have the wrong sign beside a defect: in our first 450 or so defects, r²SCAN's hole added 0.4 to 1.0 eV at a hydroxyl, and took 0.3 to 1.0 eV from a metal with trapped electrons, 0.2 ± 0.1 from a hydride's metal and 0.1 ± 0.2 from an O beside a vacancy. Beside a charged defect that was alone, with no free carriers, the shifts would be roughly 0.2 eV higher for each positive charge and lower for each negative one, which can be 100% of them, and that isn't added. The few drawn atoms leave the zero of the shifts with a hole unsure by about 0.04 eV, or 8% of a shift of 0.5 eV. In five defects' cells, a cutoff of 600 eV or four k-points moved r²SCAN's shifts by at most 0.01 eV, or 2% of their mean size. Between gases, such shifts were within about 5% of those of PySCF with all electrons, though each metal had only two or three gases. No larger cell was tried, and no second code has repeated a film. Against hydroxyls' measured O 1s shifts in eight crystalline hydroxides and oxyhydroxides, r²SCAN's were 14% (0.16 eV) off on average, mostly too small, which passes our bar of 25%. LAK's and HSE06's were 12% off. In amorphous InGaZnO₄, ZnGa₂O₄ and ZnAl₂O₄, seven separations of O 1s from a metal's line, less the same in that metal's own oxide, were 92% (0.23 eV) off in r²SCAN, which misses that bar, though the sources themselves scatter by 0.1 to 0.3 eV. The shifts of metal–metal bonds in GaSe and InSe had the right sign and were 33% too small, but are too few for a test. No shift at a vacancy or a hydride was checked. Sites with no such form, which can be most of them, give no value. Two sites that lead to one form count once, and a quantity is over those that have it in all its methods. The methods share their atoms, so they can agree on a difference that is only the sample's scatter."], "members": [{"member": "In:Ga:Zn = 1:0:0, cooled at 30 K/ps", "note": "Over 28 values, with a standard error of about 0.04. In 9, the form leaves a lasting rearrangement of the film. In 28, the form is of a sort that usually isn't the lowest at this charge. In 1, the form lies over another that a wider search found at its site. In 1, the form relaxes to another structure in HSE06."}, {"member": "In:Ga:Zn = 3:1:0, cooled at 10 K/ps", "note": "Over 26 values, with a standard error of about 0.05. In 7, the form leaves a lasting rearrangement of the film. In 26, the form is of a sort that usually isn't the lowest at this charge. In 1, the form relaxes to another structure in HSE06. In 1, the form lies over another that a wider search found at its site. In 1, the form is shallow in r²SCAN, and may ionise in a larger cell.", "r²SCAN": -0.21, "LAK": -0.23, "HSE06": -0.23}, {"member": "In:Ga:Zn = 2:1:0, cooled at 10 K/ps", "note": "Over 21 values, with a standard error of about 0.06. In 10, the form leaves a lasting rearrangement of the film. In 21, the form is of a sort that usually isn't the lowest at this charge.", "r²SCAN": -0.15, "LAK": -0.15, "HSE06": -0.17}, {"member": "In:Ga:Zn = 1:1:0, cooled at 10 K/ps", "note": "Over 12 values, with a standard error of about 0.10. In 12, the form is of a sort that usually isn't the lowest at this charge. In 4, the form leaves a lasting rearrangement of the film."}, {"member": "In:Ga:Zn = 1:2:0, cooled at 10 K/ps", "note": "Over 10 values, with a standard error of about 0.10. In 10, the form is of a sort that usually isn't the lowest at this charge. In 3, the form leaves a lasting rearrangement of the film.", "r²SCAN": -0.1}]}, {"quantity": "the mean over a film of the O 1s shift of a hydroxyl's O at charge +1, with the hole, in eV", "methods_and_checks": ["Plane-wave PAW DFT in VASP 6.6.1, with the potentials In_d, Ga_d_GW, Zn, O and H, at 450 eV, in a periodic amorphous cell of about 72 metal atoms, made self-consistent at the one k-point (¼, ¼, ¼). Each run begins with a rough one in PBEsol, which in a charged cell gives a BRMIX warning, as it starts from neutral atoms. Every run is a single point at a structure that r²SCAN relaxed in our DFT code, in a cell that a learned potential had quenched. A defect's structure is a minimum from a search about one site. It needn't be the lowest there, nor its charge the stable one. The cell has one defect for about 100 O, and a uniform background cancels any charge. Its O are matched to the perfect film's by the least movement, which also names any vacant site, and a distance from the defect is from the nearest of that site and its H. r²SCAN and LAK are meta-GGAs, and HSE06 is a screened hybrid. A shift is a core electron's binding energy, as XPS sees it, less its element's mean in the perfect cell. An initial-state shift has no hole, and is that of the depth of r²SCAN's 1s level, for the metals too. A shift with the hole comes from the cost in total energy of taking an electron from one atom's O 1s, In 3d, Ga 2p or Zn 2p shell and out of the cell, while the valence electrons relax, without spin, and the atoms and the other core electrons are held. That cost less the 1s level's depth is set against its mean over eight O, or two atoms of that metal, drawn at random from the perfect cell, and the difference is added to the initial-state shift. A defect's cell is aligned with the perfect one on the levels of the half of the atoms that lie furthest from the defect. The atoms described are any hydroxyl's O, the nearest metal to any H on metal and, where electrons are trapped, the nearby metal or pair of metals whose spheres gain most s electrons in r²SCAN. Beside an H, those must also match the metals that hold the electrons in our DFT code. If that leaves no O or no metal, the most changed one is added, which is that within 4 Å whose 1s level the defect moves most, up or down. In, Ga and Zn count as bonded to O within 2.65, 2.35 and 2.5 Å, and to H within 2.45, 2.2 and 2.25, and H to O within 1.3. An initial-state shift can have the wrong sign beside a defect: in our first 450 or so defects, r²SCAN's hole added 0.4 to 1.0 eV at a hydroxyl, and took 0.3 to 1.0 eV from a metal with trapped electrons, 0.2 ± 0.1 from a hydride's metal and 0.1 ± 0.2 from an O beside a vacancy. Beside a charged defect that was alone, with no free carriers, the shifts would be roughly 0.2 eV higher for each positive charge and lower for each negative one, which can be 100% of them, and that isn't added. The few drawn atoms leave the zero of the shifts with a hole unsure by about 0.04 eV, or 8% of a shift of 0.5 eV. In five defects' cells, a cutoff of 600 eV or four k-points moved r²SCAN's shifts by at most 0.01 eV, or 2% of their mean size. Between gases, such shifts were within about 5% of those of PySCF with all electrons, though each metal had only two or three gases. No larger cell was tried, and no second code has repeated a film. Against hydroxyls' measured O 1s shifts in eight crystalline hydroxides and oxyhydroxides, r²SCAN's were 14% (0.16 eV) off on average, mostly too small, which passes our bar of 25%. LAK's and HSE06's were 12% off. In amorphous InGaZnO₄, ZnGa₂O₄ and ZnAl₂O₄, seven separations of O 1s from a metal's line, less the same in that metal's own oxide, were 92% (0.23 eV) off in r²SCAN, which misses that bar, though the sources themselves scatter by 0.1 to 0.3 eV. The shifts of metal–metal bonds in GaSe and InSe had the right sign and were 33% too small, but are too few for a test. No shift at a vacancy or a hydride was checked. Sites with no such form, which can be most of them, give no value. Two sites that lead to one form count once, and a quantity is over those that have it in all its methods. The methods share their atoms, so they can agree on a difference that is only the sample's scatter."], "members": [{"member": "In:Ga:Zn = 1:0:0, cooled at 30 K/ps", "note": "Over 29 values, with a standard error of about 0.07. In 3, the form relaxes to another structure in HSE06. In 4, the form lies over another that a wider search found at its site. In 3, the form leaves a lasting rearrangement of the film.", "r²SCAN": 1.62, "LAK": 1.78, "HSE06": 1.63}, {"member": "In:Ga:Zn = 3:1:0, cooled at 10 K/ps", "note": "Over 33 values, with a standard error of about 0.07. In 11, the form leaves a lasting rearrangement of the film. In 3, the form lies over another that a wider search found at its site. In 1, the form relaxes to another structure in HSE06.", "r²SCAN": 1.56, "LAK": 1.7, "HSE06": 1.57}, {"member": "In:Ga:Zn = 2:1:0, cooled at 10 K/ps", "note": "Over 33 values, with a standard error of about 0.06. In 4, the form leaves a lasting rearrangement of the film. In 2, the form lies over another that a wider search found at its site.", "r²SCAN": 1.44, "LAK": 1.57, "HSE06": 1.45}, {"member": "In:Ga:Zn = 1:1:0, cooled at 10 K/ps", "note": "Over 32 values, with a standard error of about 0.06. In 3, the form lies over another that a wider search found at its site. In 9, the form leaves a lasting rearrangement of the film.", "r²SCAN": 1.36, "LAK": 1.49, "HSE06": 1.37}, {"member": "In:Ga:Zn = 1:2:0, cooled at 10 K/ps", "note": "Over 32 values, with a standard error of about 0.07. In 10, the form leaves a lasting rearrangement of the film. In 4, the form lies over another that a wider search found at its site. In 1, the form relaxes to another structure in HSE06.", "r²SCAN": 1.31, "LAK": 1.43, "HSE06": 1.31}, {"member": "In:Ga:Zn = 1:5:0, cooled at 10 K/ps", "note": "Over 32 values, with a standard error of about 0.07. In 8, the form leaves a lasting rearrangement of the film. In 2, the form lies over another that a wider search found at its site.", "r²SCAN": 1.3, "LAK": 1.42, "HSE06": 1.31}, {"member": "In:Ga:Zn = 0:1:0, cooled at 10 K/ps", "note": "Over 31 values, with a standard error of about 0.06. In 8, the form leaves a lasting rearrangement of the film. In 2, the form lies over another that a wider search found at its site.", "r²SCAN": 1.39, "LAK": 1.51, "HSE06": 1.4}], "agreement": {"margin": 0.1, "all methods": {"on_each_member's_sign": {"agree": 7, "disagree": 0}, "on_each_pair's_order": {"agree": 12, "disagree": 0, "too_close_to_tell": 9}}, "LAK against r²SCAN": {"on_each_member's_sign": {"agree": 7, "disagree": 0}, "on_each_pair's_order": {"agree": 12, "disagree": 0, "too_close_to_tell": 9}, "mean_difference": 0.131, "mean_absolute_difference_as_percent_of_the_mean_size": 9.2, "mean_absolute_difference_in_changes_between_members_as_percent_of_their_mean_size": 11.0}, "HSE06 against r²SCAN": {"on_each_member's_sign": {"agree": 7, "disagree": 0}, "on_each_pair's_order": {"agree": 12, "disagree": 0, "too_close_to_tell": 9}, "mean_difference": 0.00857, "mean_absolute_difference_as_percent_of_the_mean_size": 0.6, "mean_absolute_difference_in_changes_between_members_as_percent_of_their_mean_size": 1.9}}}, {"quantity": "the mean over a film of the O 1s shift of a hydroxyl's O at charge −1 (with two electrons trapped on metals), with the hole, in eV", "methods_and_checks": ["Plane-wave PAW DFT in VASP 6.6.1, with the potentials In_d, Ga_d_GW, Zn, O and H, at 450 eV, in a periodic amorphous cell of about 72 metal atoms, made self-consistent at the one k-point (¼, ¼, ¼). Each run begins with a rough one in PBEsol, which in a charged cell gives a BRMIX warning, as it starts from neutral atoms. Every run is a single point at a structure that r²SCAN relaxed in our DFT code, in a cell that a learned potential had quenched. A defect's structure is a minimum from a search about one site. It needn't be the lowest there, nor its charge the stable one. The cell has one defect for about 100 O, and a uniform background cancels any charge. Its O are matched to the perfect film's by the least movement, which also names any vacant site, and a distance from the defect is from the nearest of that site and its H. r²SCAN and LAK are meta-GGAs, and HSE06 is a screened hybrid. A shift is a core electron's binding energy, as XPS sees it, less its element's mean in the perfect cell. An initial-state shift has no hole, and is that of the depth of r²SCAN's 1s level, for the metals too. A shift with the hole comes from the cost in total energy of taking an electron from one atom's O 1s, In 3d, Ga 2p or Zn 2p shell and out of the cell, while the valence electrons relax, without spin, and the atoms and the other core electrons are held. That cost less the 1s level's depth is set against its mean over eight O, or two atoms of that metal, drawn at random from the perfect cell, and the difference is added to the initial-state shift. A defect's cell is aligned with the perfect one on the levels of the half of the atoms that lie furthest from the defect. The atoms described are any hydroxyl's O, the nearest metal to any H on metal and, where electrons are trapped, the nearby metal or pair of metals whose spheres gain most s electrons in r²SCAN. Beside an H, those must also match the metals that hold the electrons in our DFT code. If that leaves no O or no metal, the most changed one is added, which is that within 4 Å whose 1s level the defect moves most, up or down. In, Ga and Zn count as bonded to O within 2.65, 2.35 and 2.5 Å, and to H within 2.45, 2.2 and 2.25, and H to O within 1.3. An initial-state shift can have the wrong sign beside a defect: in our first 450 or so defects, r²SCAN's hole added 0.4 to 1.0 eV at a hydroxyl, and took 0.3 to 1.0 eV from a metal with trapped electrons, 0.2 ± 0.1 from a hydride's metal and 0.1 ± 0.2 from an O beside a vacancy. Beside a charged defect that was alone, with no free carriers, the shifts would be roughly 0.2 eV higher for each positive charge and lower for each negative one, which can be 100% of them, and that isn't added. The few drawn atoms leave the zero of the shifts with a hole unsure by about 0.04 eV, or 8% of a shift of 0.5 eV. In five defects' cells, a cutoff of 600 eV or four k-points moved r²SCAN's shifts by at most 0.01 eV, or 2% of their mean size. Between gases, such shifts were within about 5% of those of PySCF with all electrons, though each metal had only two or three gases. No larger cell was tried, and no second code has repeated a film. Against hydroxyls' measured O 1s shifts in eight crystalline hydroxides and oxyhydroxides, r²SCAN's were 14% (0.16 eV) off on average, mostly too small, which passes our bar of 25%. LAK's and HSE06's were 12% off. In amorphous InGaZnO₄, ZnGa₂O₄ and ZnAl₂O₄, seven separations of O 1s from a metal's line, less the same in that metal's own oxide, were 92% (0.23 eV) off in r²SCAN, which misses that bar, though the sources themselves scatter by 0.1 to 0.3 eV. The shifts of metal–metal bonds in GaSe and InSe had the right sign and were 33% too small, but are too few for a test. No shift at a vacancy or a hydride was checked. Sites with no such form, which can be most of them, give no value. Two sites that lead to one form count once, and a quantity is over those that have it in all its methods. The methods share their atoms, so they can agree on a difference that is only the sample's scatter."], "members": [{"member": "In:Ga:Zn = 1:0:0, cooled at 30 K/ps", "note": "Over 35 values, with a standard error of about 0.06. In 28, the form is shallow in r²SCAN, and may ionise in a larger cell. In 26, the form leaves a lasting rearrangement of the film. In 35, the form is of a sort that in HSE06 is almost never as stable as charge +1, except in Ga-rich films with no In. In 4, the form relaxes to another structure in HSE06. In 11, the form lies over another that a wider search found at its site.", "r²SCAN": 1.23, "LAK": 1.35, "HSE06": 1.2}, {"member": "In:Ga:Zn = 3:1:0, cooled at 10 K/ps", "note": "Over 32 values, with a standard error of about 0.08. In 20, the form is shallow in r²SCAN, and may ionise in a larger cell. In 32, the form is of a sort that in HSE06 is almost never as stable as charge +1, except in Ga-rich films with no In. In 16, the form leaves a lasting rearrangement of the film. In 2, the form relaxes to another structure in HSE06. In 4, the form lies over another that a wider search found at its site.", "r²SCAN": 1.0, "LAK": 1.1, "HSE06": 0.97}, {"member": "In:Ga:Zn = 2:1:0, cooled at 10 K/ps", "note": "Over 33 values, with a standard error of about 0.09. In 17, the form is shallow in r²SCAN, and may ionise in a larger cell. In 15, the form leaves a lasting rearrangement of the film. In 33, the form is of a sort that in HSE06 is almost never as stable as charge +1, except in Ga-rich films with no In. In 4, the form relaxes to another structure in HSE06. In 6, the form lies over another that a wider search found at its site.", "r²SCAN": 1.11, "LAK": 1.22, "HSE06": 1.09}, {"member": "In:Ga:Zn = 1:1:0, cooled at 10 K/ps", "note": "Over 32 values, with a standard error of about 0.09. In 23, the form leaves a lasting rearrangement of the film. In 32, the form is of a sort that in HSE06 is almost never as stable as charge +1, except in Ga-rich films with no In. In 10, the form is shallow in r²SCAN, and may ionise in a larger cell. In 2, the form relaxes to another structure in HSE06. In 4, the form lies over another that a wider search found at its site.", "r²SCAN": 1.02, "LAK": 1.12, "HSE06": 1.0}, {"member": "In:Ga:Zn = 1:2:0, cooled at 10 K/ps", "note": "Over 33 values, with a standard error of about 0.08. In 21, the form leaves a lasting rearrangement of the film. In 33, the form is of a sort that in HSE06 is almost never as stable as charge +1, except in Ga-rich films with no In. In 6, the form lies over another that a wider search found at its site. In 4, the form is shallow in r²SCAN, and may ionise in a larger cell. In 1, the form relaxes to another structure in HSE06.", "r²SCAN": 0.89, "LAK": 0.99, "HSE06": 0.87}, {"member": "In:Ga:Zn = 1:5:0, cooled at 10 K/ps", "note": "Over 33 values, with a standard error of about 0.09. In 33, the form is of a sort that in HSE06 is almost never as stable as charge +1, except in Ga-rich films with no In. In 17, the form leaves a lasting rearrangement of the film. In 5, the form lies over another that a wider search found at its site. In 3, the form relaxes to another structure in HSE06. In 2, the form is shallow in r²SCAN, and may ionise in a larger cell.", "r²SCAN": 0.83, "LAK": 0.94, "HSE06": 0.82}, {"member": "In:Ga:Zn = 0:1:0, cooled at 10 K/ps", "note": "Over 34 values, with a standard error of about 0.09. In 34, the form is of a sort that in HSE06 is almost never as stable as charge +1, except in Ga-rich films with no In. In 21, the form leaves a lasting rearrangement of the film. In 8, the form lies over another that a wider search found at its site. In 1, the form is shallow in r²SCAN, and may ionise in a larger cell.", "r²SCAN": 0.72, "LAK": 0.82, "HSE06": 0.71}], "agreement": {"margin": 0.13, "all methods": {"on_each_member's_sign": {"agree": 7, "disagree": 0}, "on_each_pair's_order": {"agree": 13, "disagree": 0, "too_close_to_tell": 8}}, "LAK against r²SCAN": {"on_each_member's_sign": {"agree": 7, "disagree": 0}, "on_each_pair's_order": {"agree": 13, "disagree": 0, "too_close_to_tell": 8}, "mean_difference": 0.106, "mean_absolute_difference_as_percent_of_the_mean_size": 10.9, "mean_absolute_difference_in_changes_between_members_as_percent_of_their_mean_size": 4.1}, "HSE06 against r²SCAN": {"on_each_member's_sign": {"agree": 7, "disagree": 0}, "on_each_pair's_order": {"agree": 13, "disagree": 0, "too_close_to_tell": 8}, "mean_difference": -0.02, "mean_absolute_difference_as_percent_of_the_mean_size": 2.1, "mean_absolute_difference_in_changes_between_members_as_percent_of_their_mean_size": 4.5}}}, {"quantity": "the mean over a film of the O 1s shift of the most changed O within 4 Å at charge −1, with the hole, in eV", "methods_and_checks": ["Plane-wave PAW DFT in VASP 6.6.1, with the potentials In_d, Ga_d_GW, Zn, O and H, at 450 eV, in a periodic amorphous cell of about 72 metal atoms, made self-consistent at the one k-point (¼, ¼, ¼). Each run begins with a rough one in PBEsol, which in a charged cell gives a BRMIX warning, as it starts from neutral atoms. Every run is a single point at a structure that r²SCAN relaxed in our DFT code, in a cell that a learned potential had quenched. A defect's structure is a minimum from a search about one site. It needn't be the lowest there, nor its charge the stable one. The cell has one defect for about 100 O, and a uniform background cancels any charge. Its O are matched to the perfect film's by the least movement, which also names any vacant site, and a distance from the defect is from the nearest of that site and its H. r²SCAN and LAK are meta-GGAs, and HSE06 is a screened hybrid. A shift is a core electron's binding energy, as XPS sees it, less its element's mean in the perfect cell. An initial-state shift has no hole, and is that of the depth of r²SCAN's 1s level, for the metals too. A shift with the hole comes from the cost in total energy of taking an electron from one atom's O 1s, In 3d, Ga 2p or Zn 2p shell and out of the cell, while the valence electrons relax, without spin, and the atoms and the other core electrons are held. That cost less the 1s level's depth is set against its mean over eight O, or two atoms of that metal, drawn at random from the perfect cell, and the difference is added to the initial-state shift. A defect's cell is aligned with the perfect one on the levels of the half of the atoms that lie furthest from the defect. The atoms described are any hydroxyl's O, the nearest metal to any H on metal and, where electrons are trapped, the nearby metal or pair of metals whose spheres gain most s electrons in r²SCAN. Beside an H, those must also match the metals that hold the electrons in our DFT code. If that leaves no O or no metal, the most changed one is added, which is that within 4 Å whose 1s level the defect moves most, up or down. In, Ga and Zn count as bonded to O within 2.65, 2.35 and 2.5 Å, and to H within 2.45, 2.2 and 2.25, and H to O within 1.3. An initial-state shift can have the wrong sign beside a defect: in our first 450 or so defects, r²SCAN's hole added 0.4 to 1.0 eV at a hydroxyl, and took 0.3 to 1.0 eV from a metal with trapped electrons, 0.2 ± 0.1 from a hydride's metal and 0.1 ± 0.2 from an O beside a vacancy. Beside a charged defect that was alone, with no free carriers, the shifts would be roughly 0.2 eV higher for each positive charge and lower for each negative one, which can be 100% of them, and that isn't added. The few drawn atoms leave the zero of the shifts with a hole unsure by about 0.04 eV, or 8% of a shift of 0.5 eV. In five defects' cells, a cutoff of 600 eV or four k-points moved r²SCAN's shifts by at most 0.01 eV, or 2% of their mean size. Between gases, such shifts were within about 5% of those of PySCF with all electrons, though each metal had only two or three gases. No larger cell was tried, and no second code has repeated a film. Against hydroxyls' measured O 1s shifts in eight crystalline hydroxides and oxyhydroxides, r²SCAN's were 14% (0.16 eV) off on average, mostly too small, which passes our bar of 25%. LAK's and HSE06's were 12% off. In amorphous InGaZnO₄, ZnGa₂O₄ and ZnAl₂O₄, seven separations of O 1s from a metal's line, less the same in that metal's own oxide, were 92% (0.23 eV) off in r²SCAN, which misses that bar, though the sources themselves scatter by 0.1 to 0.3 eV. The shifts of metal–metal bonds in GaSe and InSe had the right sign and were 33% too small, but are too few for a test. No shift at a vacancy or a hydride was checked. Sites with no such form, which can be most of them, give no value. Two sites that lead to one form count once, and a quantity is over those that have it in all its methods. The methods share their atoms, so they can agree on a difference that is only the sample's scatter."], "members": [{"member": "In:Ga:Zn = 1:0:0, cooled at 30 K/ps", "note": "Over 28 values, with a standard error of about 0.06. In 9, the form leaves a lasting rearrangement of the film. In 28, the form is of a sort that usually isn't the lowest at this charge. In 1, the form lies over another that a wider search found at its site. In 1, the form relaxes to another structure in HSE06.", "r²SCAN": -0.3}, {"member": "In:Ga:Zn = 3:1:0, cooled at 10 K/ps", "note": "Over 34 values, with a standard error of about 0.07. In 11, the form leaves a lasting rearrangement of the film. In 34, the form is of a sort that usually isn't the lowest at this charge. In 1, the form relaxes to another structure in HSE06. In 3, the form lies over another that a wider search found at its site. In 1, the form is shallow in r²SCAN, and may ionise in a larger cell.", "r²SCAN": -0.37, "LAK": -0.39, "HSE06": -0.39}, {"member": "In:Ga:Zn = 2:1:0, cooled at 10 K/ps", "note": "Over 32 values, with a standard error of about 0.07. In 32, the form is of a sort that usually isn't the lowest at this charge. In 13, the form leaves a lasting rearrangement of the film. In 2, the form relaxes to another structure in HSE06."}, {"member": "In:Ga:Zn = 1:1:0, cooled at 10 K/ps", "note": "Over 32 values, with a standard error of about 0.07. In 32, the form is of a sort that usually isn't the lowest at this charge. In 10, the form leaves a lasting rearrangement of the film."}, {"member": "In:Ga:Zn = 1:2:0, cooled at 10 K/ps", "note": "Over 32 values, with a standard error of about 0.09. In 32, the form is of a sort that usually isn't the lowest at this charge. In 9, the form leaves a lasting rearrangement of the film. In 1, the form lies over another that a wider search found at its site."}, {"member": "In:Ga:Zn = 1:5:0, cooled at 10 K/ps", "note": "Over 32 values, with a standard error of about 0.07. In 32, the form is of a sort that usually isn't the lowest at this charge. In 7, the form leaves a lasting rearrangement of the film. In 1, the form lies over another that a wider search found at its site."}, {"member": "In:Ga:Zn = 0:1:0, cooled at 10 K/ps", "note": "Over 33 values, with a standard error of about 0.08. In 33, the form is of a sort that usually isn't the lowest at this charge. In 1, the form relaxes to another structure in HSE06. In 9, the form leaves a lasting rearrangement of the film. In 1, the form lies over another that a wider search found at its site.", "r²SCAN": -0.42, "LAK": -0.42, "HSE06": -0.44}]}, {"quantity": "the mean over a film of the change from the perfect film in the mean initial-state shift of the O other than a hydroxyl's within 4 Å of the defect at charge +1, in eV", "methods_and_checks": ["Plane-wave PAW DFT in VASP 6.6.1, with the potentials In_d, Ga_d_GW, Zn, O and H, at 450 eV, in a periodic amorphous cell of about 72 metal atoms, made self-consistent at the one k-point (¼, ¼, ¼). Each run begins with a rough one in PBEsol, which in a charged cell gives a BRMIX warning, as it starts from neutral atoms. Every run is a single point at a structure that r²SCAN relaxed in our DFT code, in a cell that a learned potential had quenched. A defect's structure is a minimum from a search about one site. It needn't be the lowest there, nor its charge the stable one. The cell has one defect for about 100 O, and a uniform background cancels any charge. Its O are matched to the perfect film's by the least movement, which also names any vacant site, and a distance from the defect is from the nearest of that site and its H. r²SCAN and LAK are meta-GGAs, and HSE06 is a screened hybrid. A shift is a core electron's binding energy, as XPS sees it, less its element's mean in the perfect cell. An initial-state shift has no hole, and is that of the depth of r²SCAN's 1s level, for the metals too. A shift with the hole comes from the cost in total energy of taking an electron from one atom's O 1s, In 3d, Ga 2p or Zn 2p shell and out of the cell, while the valence electrons relax, without spin, and the atoms and the other core electrons are held. That cost less the 1s level's depth is set against its mean over eight O, or two atoms of that metal, drawn at random from the perfect cell, and the difference is added to the initial-state shift. A defect's cell is aligned with the perfect one on the levels of the half of the atoms that lie furthest from the defect. The atoms described are any hydroxyl's O, the nearest metal to any H on metal and, where electrons are trapped, the nearby metal or pair of metals whose spheres gain most s electrons in r²SCAN. Beside an H, those must also match the metals that hold the electrons in our DFT code. If that leaves no O or no metal, the most changed one is added, which is that within 4 Å whose 1s level the defect moves most, up or down. In, Ga and Zn count as bonded to O within 2.65, 2.35 and 2.5 Å, and to H within 2.45, 2.2 and 2.25, and H to O within 1.3. An initial-state shift can have the wrong sign beside a defect: in our first 450 or so defects, r²SCAN's hole added 0.4 to 1.0 eV at a hydroxyl, and took 0.3 to 1.0 eV from a metal with trapped electrons, 0.2 ± 0.1 from a hydride's metal and 0.1 ± 0.2 from an O beside a vacancy. Beside a charged defect that was alone, with no free carriers, the shifts would be roughly 0.2 eV higher for each positive charge and lower for each negative one, which can be 100% of them, and that isn't added. The few drawn atoms leave the zero of the shifts with a hole unsure by about 0.04 eV, or 8% of a shift of 0.5 eV. In five defects' cells, a cutoff of 600 eV or four k-points moved r²SCAN's shifts by at most 0.01 eV, or 2% of their mean size. Between gases, such shifts were within about 5% of those of PySCF with all electrons, though each metal had only two or three gases. No larger cell was tried, and no second code has repeated a film. Against hydroxyls' measured O 1s shifts in eight crystalline hydroxides and oxyhydroxides, r²SCAN's were 14% (0.16 eV) off on average, mostly too small, which passes our bar of 25%. LAK's and HSE06's were 12% off. In amorphous InGaZnO₄, ZnGa₂O₄ and ZnAl₂O₄, seven separations of O 1s from a metal's line, less the same in that metal's own oxide, were 92% (0.23 eV) off in r²SCAN, which misses that bar, though the sources themselves scatter by 0.1 to 0.3 eV. The shifts of metal–metal bonds in GaSe and InSe had the right sign and were 33% too small, but are too few for a test. No shift at a vacancy or a hydride was checked. Sites with no such form, which can be most of them, give no value. Two sites that lead to one form count once, and a quantity is over those that have it in all its methods. The methods share their atoms, so they can agree on a difference that is only the sample's scatter."], "members": [{"member": "In:Ga:Zn = 1:0:0, cooled at 30 K/ps", "note": "Over 29 values, with a standard error of about 0.01. In 3, the form relaxes to another structure in HSE06. In 4, the form lies over another that a wider search found at its site. In 3, the form leaves a lasting rearrangement of the film.", "r²SCAN": 0.09}, {"member": "In:Ga:Zn = 3:1:0, cooled at 10 K/ps", "note": "Over 33 values, with a standard error of about 0.01. In 11, the form leaves a lasting rearrangement of the film. In 3, the form lies over another that a wider search found at its site. In 1, the form relaxes to another structure in HSE06.", "r²SCAN": 0.09}, {"member": "In:Ga:Zn = 2:1:0, cooled at 10 K/ps", "note": "Over 33 values, with a standard error of about 0.01. In 4, the form leaves a lasting rearrangement of the film. In 2, the form lies over another that a wider search found at its site.", "r²SCAN": 0.08}, {"member": "In:Ga:Zn = 1:1:0, cooled at 10 K/ps", "note": "Over 32 values, with a standard error of about 0.01. In 3, the form lies over another that a wider search found at its site. In 9, the form leaves a lasting rearrangement of the film."}, {"member": "In:Ga:Zn = 1:2:0, cooled at 10 K/ps", "note": "Over 32 values, with a standard error of about 0.01. In 10, the form leaves a lasting rearrangement of the film. In 4, the form lies over another that a wider search found at its site. In 1, the form relaxes to another structure in HSE06.", "r²SCAN": 0.09}, {"member": "In:Ga:Zn = 1:5:0, cooled at 10 K/ps", "note": "Over 32 values, with a standard error of about 0.01. In 8, the form leaves a lasting rearrangement of the film. In 2, the form lies over another that a wider search found at its site."}, {"member": "In:Ga:Zn = 0:1:0, cooled at 10 K/ps", "note": "Over 31 values, with a standard error of about 0.01. In 8, the form leaves a lasting rearrangement of the film. In 2, the form lies over another that a wider search found at its site.", "r²SCAN": 0.13}]}, {"quantity": "the mean over a film of the change from the perfect film in the mean initial-state shift of the O other than a hydroxyl's within 4 Å of the defect at charge −1 (with two electrons trapped on metals), in eV", "methods_and_checks": ["Plane-wave PAW DFT in VASP 6.6.1, with the potentials In_d, Ga_d_GW, Zn, O and H, at 450 eV, in a periodic amorphous cell of about 72 metal atoms, made self-consistent at the one k-point (¼, ¼, ¼). Each run begins with a rough one in PBEsol, which in a charged cell gives a BRMIX warning, as it starts from neutral atoms. Every run is a single point at a structure that r²SCAN relaxed in our DFT code, in a cell that a learned potential had quenched. A defect's structure is a minimum from a search about one site. It needn't be the lowest there, nor its charge the stable one. The cell has one defect for about 100 O, and a uniform background cancels any charge. Its O are matched to the perfect film's by the least movement, which also names any vacant site, and a distance from the defect is from the nearest of that site and its H. r²SCAN and LAK are meta-GGAs, and HSE06 is a screened hybrid. A shift is a core electron's binding energy, as XPS sees it, less its element's mean in the perfect cell. An initial-state shift has no hole, and is that of the depth of r²SCAN's 1s level, for the metals too. A shift with the hole comes from the cost in total energy of taking an electron from one atom's O 1s, In 3d, Ga 2p or Zn 2p shell and out of the cell, while the valence electrons relax, without spin, and the atoms and the other core electrons are held. That cost less the 1s level's depth is set against its mean over eight O, or two atoms of that metal, drawn at random from the perfect cell, and the difference is added to the initial-state shift. A defect's cell is aligned with the perfect one on the levels of the half of the atoms that lie furthest from the defect. The atoms described are any hydroxyl's O, the nearest metal to any H on metal and, where electrons are trapped, the nearby metal or pair of metals whose spheres gain most s electrons in r²SCAN. Beside an H, those must also match the metals that hold the electrons in our DFT code. If that leaves no O or no metal, the most changed one is added, which is that within 4 Å whose 1s level the defect moves most, up or down. In, Ga and Zn count as bonded to O within 2.65, 2.35 and 2.5 Å, and to H within 2.45, 2.2 and 2.25, and H to O within 1.3. An initial-state shift can have the wrong sign beside a defect: in our first 450 or so defects, r²SCAN's hole added 0.4 to 1.0 eV at a hydroxyl, and took 0.3 to 1.0 eV from a metal with trapped electrons, 0.2 ± 0.1 from a hydride's metal and 0.1 ± 0.2 from an O beside a vacancy. Beside a charged defect that was alone, with no free carriers, the shifts would be roughly 0.2 eV higher for each positive charge and lower for each negative one, which can be 100% of them, and that isn't added. The few drawn atoms leave the zero of the shifts with a hole unsure by about 0.04 eV, or 8% of a shift of 0.5 eV. In five defects' cells, a cutoff of 600 eV or four k-points moved r²SCAN's shifts by at most 0.01 eV, or 2% of their mean size. Between gases, such shifts were within about 5% of those of PySCF with all electrons, though each metal had only two or three gases. No larger cell was tried, and no second code has repeated a film. Against hydroxyls' measured O 1s shifts in eight crystalline hydroxides and oxyhydroxides, r²SCAN's were 14% (0.16 eV) off on average, mostly too small, which passes our bar of 25%. LAK's and HSE06's were 12% off. In amorphous InGaZnO₄, ZnGa₂O₄ and ZnAl₂O₄, seven separations of O 1s from a metal's line, less the same in that metal's own oxide, were 92% (0.23 eV) off in r²SCAN, which misses that bar, though the sources themselves scatter by 0.1 to 0.3 eV. The shifts of metal–metal bonds in GaSe and InSe had the right sign and were 33% too small, but are too few for a test. No shift at a vacancy or a hydride was checked. Sites with no such form, which can be most of them, give no value. Two sites that lead to one form count once, and a quantity is over those that have it in all its methods. The methods share their atoms, so they can agree on a difference that is only the sample's scatter."], "members": [{"member": "In:Ga:Zn = 1:0:0, cooled at 30 K/ps", "note": "Over 35 values, with a standard error of about 0.02. In 28, the form is shallow in r²SCAN, and may ionise in a larger cell. In 26, the form leaves a lasting rearrangement of the film. In 35, the form is of a sort that in HSE06 is almost never as stable as charge +1, except in Ga-rich films with no In. In 4, the form relaxes to another structure in HSE06. In 11, the form lies over another that a wider search found at its site.", "r²SCAN": -0.03}, {"member": "In:Ga:Zn = 3:1:0, cooled at 10 K/ps", "note": "Over 32 values, with a standard error of about 0.02. In 20, the form is shallow in r²SCAN, and may ionise in a larger cell. In 32, the form is of a sort that in HSE06 is almost never as stable as charge +1, except in Ga-rich films with no In. In 16, the form leaves a lasting rearrangement of the film. In 2, the form relaxes to another structure in HSE06. In 4, the form lies over another that a wider search found at its site.", "r²SCAN": -0.04}, {"member": "In:Ga:Zn = 2:1:0, cooled at 10 K/ps", "note": "Over 33 values, with a standard error of about 0.02. In 17, the form is shallow in r²SCAN, and may ionise in a larger cell. In 15, the form leaves a lasting rearrangement of the film. In 33, the form is of a sort that in HSE06 is almost never as stable as charge +1, except in Ga-rich films with no In. In 4, the form relaxes to another structure in HSE06. In 6, the form lies over another that a wider search found at its site.", "r²SCAN": -0.05}, {"member": "In:Ga:Zn = 1:1:0, cooled at 10 K/ps", "note": "Over 32 values, with a standard error of about 0.02. In 23, the form leaves a lasting rearrangement of the film. In 32, the form is of a sort that in HSE06 is almost never as stable as charge +1, except in Ga-rich films with no In. In 10, the form is shallow in r²SCAN, and may ionise in a larger cell. In 2, the form relaxes to another structure in HSE06. In 4, the form lies over another that a wider search found at its site.", "r²SCAN": -0.06}, {"member": "In:Ga:Zn = 1:2:0, cooled at 10 K/ps", "note": "Over 33 values, with a standard error of about 0.02. In 21, the form leaves a lasting rearrangement of the film. In 33, the form is of a sort that in HSE06 is almost never as stable as charge +1, except in Ga-rich films with no In. In 6, the form lies over another that a wider search found at its site. In 4, the form is shallow in r²SCAN, and may ionise in a larger cell. In 1, the form relaxes to another structure in HSE06.", "r²SCAN": -0.03}, {"member": "In:Ga:Zn = 1:5:0, cooled at 10 K/ps", "note": "Over 33 values, with a standard error of about 0.02. In 33, the form is of a sort that in HSE06 is almost never as stable as charge +1, except in Ga-rich films with no In. In 17, the form leaves a lasting rearrangement of the film. In 5, the form lies over another that a wider search found at its site. In 3, the form relaxes to another structure in HSE06. In 2, the form is shallow in r²SCAN, and may ionise in a larger cell.", "r²SCAN": -0.07}, {"member": "In:Ga:Zn = 0:1:0, cooled at 10 K/ps", "note": "Over 34 values, with a standard error of about 0.02. In 34, the form is of a sort that in HSE06 is almost never as stable as charge +1, except in Ga-rich films with no In. In 21, the form leaves a lasting rearrangement of the film. In 8, the form lies over another that a wider search found at its site. In 1, the form is shallow in r²SCAN, and may ionise in a larger cell.", "r²SCAN": -0.09}]}, {"quantity": "the mean over a film of the change from the perfect film in the mean initial-state shift of the O within 4 Å of the defect at charge −1, in eV", "methods_and_checks": ["Plane-wave PAW DFT in VASP 6.6.1, with the potentials In_d, Ga_d_GW, Zn, O and H, at 450 eV, in a periodic amorphous cell of about 72 metal atoms, made self-consistent at the one k-point (¼, ¼, ¼). Each run begins with a rough one in PBEsol, which in a charged cell gives a BRMIX warning, as it starts from neutral atoms. Every run is a single point at a structure that r²SCAN relaxed in our DFT code, in a cell that a learned potential had quenched. A defect's structure is a minimum from a search about one site. It needn't be the lowest there, nor its charge the stable one. The cell has one defect for about 100 O, and a uniform background cancels any charge. Its O are matched to the perfect film's by the least movement, which also names any vacant site, and a distance from the defect is from the nearest of that site and its H. r²SCAN and LAK are meta-GGAs, and HSE06 is a screened hybrid. A shift is a core electron's binding energy, as XPS sees it, less its element's mean in the perfect cell. An initial-state shift has no hole, and is that of the depth of r²SCAN's 1s level, for the metals too. A shift with the hole comes from the cost in total energy of taking an electron from one atom's O 1s, In 3d, Ga 2p or Zn 2p shell and out of the cell, while the valence electrons relax, without spin, and the atoms and the other core electrons are held. That cost less the 1s level's depth is set against its mean over eight O, or two atoms of that metal, drawn at random from the perfect cell, and the difference is added to the initial-state shift. A defect's cell is aligned with the perfect one on the levels of the half of the atoms that lie furthest from the defect. The atoms described are any hydroxyl's O, the nearest metal to any H on metal and, where electrons are trapped, the nearby metal or pair of metals whose spheres gain most s electrons in r²SCAN. Beside an H, those must also match the metals that hold the electrons in our DFT code. If that leaves no O or no metal, the most changed one is added, which is that within 4 Å whose 1s level the defect moves most, up or down. In, Ga and Zn count as bonded to O within 2.65, 2.35 and 2.5 Å, and to H within 2.45, 2.2 and 2.25, and H to O within 1.3. An initial-state shift can have the wrong sign beside a defect: in our first 450 or so defects, r²SCAN's hole added 0.4 to 1.0 eV at a hydroxyl, and took 0.3 to 1.0 eV from a metal with trapped electrons, 0.2 ± 0.1 from a hydride's metal and 0.1 ± 0.2 from an O beside a vacancy. Beside a charged defect that was alone, with no free carriers, the shifts would be roughly 0.2 eV higher for each positive charge and lower for each negative one, which can be 100% of them, and that isn't added. The few drawn atoms leave the zero of the shifts with a hole unsure by about 0.04 eV, or 8% of a shift of 0.5 eV. In five defects' cells, a cutoff of 600 eV or four k-points moved r²SCAN's shifts by at most 0.01 eV, or 2% of their mean size. Between gases, such shifts were within about 5% of those of PySCF with all electrons, though each metal had only two or three gases. No larger cell was tried, and no second code has repeated a film. Against hydroxyls' measured O 1s shifts in eight crystalline hydroxides and oxyhydroxides, r²SCAN's were 14% (0.16 eV) off on average, mostly too small, which passes our bar of 25%. LAK's and HSE06's were 12% off. In amorphous InGaZnO₄, ZnGa₂O₄ and ZnAl₂O₄, seven separations of O 1s from a metal's line, less the same in that metal's own oxide, were 92% (0.23 eV) off in r²SCAN, which misses that bar, though the sources themselves scatter by 0.1 to 0.3 eV. The shifts of metal–metal bonds in GaSe and InSe had the right sign and were 33% too small, but are too few for a test. No shift at a vacancy or a hydride was checked. Sites with no such form, which can be most of them, give no value. Two sites that lead to one form count once, and a quantity is over those that have it in all its methods. The methods share their atoms, so they can agree on a difference that is only the sample's scatter."], "members": [{"member": "In:Ga:Zn = 1:0:0, cooled at 30 K/ps", "note": "Over 28 values, with a standard error of about 0.01. In 9, the form leaves a lasting rearrangement of the film. In 28, the form is of a sort that usually isn't the lowest at this charge. In 1, the form lies over another that a wider search found at its site. In 1, the form relaxes to another structure in HSE06.", "r²SCAN": -0.09}, {"member": "In:Ga:Zn = 3:1:0, cooled at 10 K/ps", "note": "Over 34 values, with a standard error of about 0.01. In 11, the form leaves a lasting rearrangement of the film. In 34, the form is of a sort that usually isn't the lowest at this charge. In 1, the form relaxes to another structure in HSE06. In 3, the form lies over another that a wider search found at its site. In 1, the form is shallow in r²SCAN, and may ionise in a larger cell."}, {"member": "In:Ga:Zn = 2:1:0, cooled at 10 K/ps", "note": "Over 32 values, with a standard error of about 0.02. In 32, the form is of a sort that usually isn't the lowest at this charge. In 13, the form leaves a lasting rearrangement of the film. In 2, the form relaxes to another structure in HSE06.", "r²SCAN": -0.09}, {"member": "In:Ga:Zn = 1:1:0, cooled at 10 K/ps", "note": "Over 32 values, with a standard error of about 0.02. In 32, the form is of a sort that usually isn't the lowest at this charge. In 10, the form leaves a lasting rearrangement of the film."}, {"member": "In:Ga:Zn = 1:2:0, cooled at 10 K/ps", "note": "Over 32 values, with a standard error of about 0.02. In 32, the form is of a sort that usually isn't the lowest at this charge. In 9, the form leaves a lasting rearrangement of the film. In 1, the form lies over another that a wider search found at its site."}, {"member": "In:Ga:Zn = 1:5:0, cooled at 10 K/ps", "note": "Over 32 values, with a standard error of about 0.02. In 32, the form is of a sort that usually isn't the lowest at this charge. In 7, the form leaves a lasting rearrangement of the film. In 1, the form lies over another that a wider search found at its site."}, {"member": "In:Ga:Zn = 0:1:0, cooled at 10 K/ps", "note": "Over 33 values, with a standard error of about 0.02. In 33, the form is of a sort that usually isn't the lowest at this charge. In 1, the form relaxes to another structure in HSE06. In 9, the form leaves a lasting rearrangement of the film. In 1, the form lies over another that a wider search found at its site."}]}, {"quantity": "the mean over a film of the change from the perfect film in the number of the cell's O other than a hydroxyl's with an initial-state shift of over +0.8 eV at charge +1", "methods_and_checks": ["Plane-wave PAW DFT in VASP 6.6.1, with the potentials In_d, Ga_d_GW, Zn, O and H, at 450 eV, in a periodic amorphous cell of about 72 metal atoms, made self-consistent at the one k-point (¼, ¼, ¼). Each run begins with a rough one in PBEsol, which in a charged cell gives a BRMIX warning, as it starts from neutral atoms. Every run is a single point at a structure that r²SCAN relaxed in our DFT code, in a cell that a learned potential had quenched. A defect's structure is a minimum from a search about one site. It needn't be the lowest there, nor its charge the stable one. The cell has one defect for about 100 O, and a uniform background cancels any charge. Its O are matched to the perfect film's by the least movement, which also names any vacant site, and a distance from the defect is from the nearest of that site and its H. r²SCAN and LAK are meta-GGAs, and HSE06 is a screened hybrid. A shift is a core electron's binding energy, as XPS sees it, less its element's mean in the perfect cell. An initial-state shift has no hole, and is that of the depth of r²SCAN's 1s level, for the metals too. A shift with the hole comes from the cost in total energy of taking an electron from one atom's O 1s, In 3d, Ga 2p or Zn 2p shell and out of the cell, while the valence electrons relax, without spin, and the atoms and the other core electrons are held. That cost less the 1s level's depth is set against its mean over eight O, or two atoms of that metal, drawn at random from the perfect cell, and the difference is added to the initial-state shift. A defect's cell is aligned with the perfect one on the levels of the half of the atoms that lie furthest from the defect. The atoms described are any hydroxyl's O, the nearest metal to any H on metal and, where electrons are trapped, the nearby metal or pair of metals whose spheres gain most s electrons in r²SCAN. Beside an H, those must also match the metals that hold the electrons in our DFT code. If that leaves no O or no metal, the most changed one is added, which is that within 4 Å whose 1s level the defect moves most, up or down. In, Ga and Zn count as bonded to O within 2.65, 2.35 and 2.5 Å, and to H within 2.45, 2.2 and 2.25, and H to O within 1.3. An initial-state shift can have the wrong sign beside a defect: in our first 450 or so defects, r²SCAN's hole added 0.4 to 1.0 eV at a hydroxyl, and took 0.3 to 1.0 eV from a metal with trapped electrons, 0.2 ± 0.1 from a hydride's metal and 0.1 ± 0.2 from an O beside a vacancy. Beside a charged defect that was alone, with no free carriers, the shifts would be roughly 0.2 eV higher for each positive charge and lower for each negative one, which can be 100% of them, and that isn't added. The few drawn atoms leave the zero of the shifts with a hole unsure by about 0.04 eV, or 8% of a shift of 0.5 eV. In five defects' cells, a cutoff of 600 eV or four k-points moved r²SCAN's shifts by at most 0.01 eV, or 2% of their mean size. Between gases, such shifts were within about 5% of those of PySCF with all electrons, though each metal had only two or three gases. No larger cell was tried, and no second code has repeated a film. Against hydroxyls' measured O 1s shifts in eight crystalline hydroxides and oxyhydroxides, r²SCAN's were 14% (0.16 eV) off on average, mostly too small, which passes our bar of 25%. LAK's and HSE06's were 12% off. In amorphous InGaZnO₄, ZnGa₂O₄ and ZnAl₂O₄, seven separations of O 1s from a metal's line, less the same in that metal's own oxide, were 92% (0.23 eV) off in r²SCAN, which misses that bar, though the sources themselves scatter by 0.1 to 0.3 eV. The shifts of metal–metal bonds in GaSe and InSe had the right sign and were 33% too small, but are too few for a test. No shift at a vacancy or a hydride was checked. Sites with no such form, which can be most of them, give no value. Two sites that lead to one form count once, and a quantity is over those that have it in all its methods. The methods share their atoms, so they can agree on a difference that is only the sample's scatter."], "members": [{"member": "In:Ga:Zn = 1:0:0, cooled at 30 K/ps", "note": "Over 29 values, with a standard error of about 0.10. In 3, the form relaxes to another structure in HSE06. In 4, the form lies over another that a wider search found at its site. In 3, the form leaves a lasting rearrangement of the film.", "r²SCAN": 0.28}, {"member": "In:Ga:Zn = 3:1:0, cooled at 10 K/ps", "note": "Over 33 values, with a standard error of about 0.11. In 11, the form leaves a lasting rearrangement of the film. In 3, the form lies over another that a wider search found at its site. In 1, the form relaxes to another structure in HSE06.", "r²SCAN": 0.06}, {"member": "In:Ga:Zn = 2:1:0, cooled at 10 K/ps", "note": "Over 33 values, with a standard error of about 0.14. In 4, the form leaves a lasting rearrangement of the film. In 2, the form lies over another that a wider search found at its site."}, {"member": "In:Ga:Zn = 1:1:0, cooled at 10 K/ps", "note": "Over 32 values, with a standard error of about 0.20. In 3, the form lies over another that a wider search found at its site. In 9, the form leaves a lasting rearrangement of the film.", "r²SCAN": 0.44}, {"member": "In:Ga:Zn = 1:2:0, cooled at 10 K/ps", "note": "Over 32 values, with a standard error of about 0.17. In 10, the form leaves a lasting rearrangement of the film. In 4, the form lies over another that a wider search found at its site. In 1, the form relaxes to another structure in HSE06.", "r²SCAN": 0.38}, {"member": "In:Ga:Zn = 1:5:0, cooled at 10 K/ps", "note": "Over 32 values, with a standard error of about 0.22. In 8, the form leaves a lasting rearrangement of the film. In 2, the form lies over another that a wider search found at its site.", "r²SCAN": 0.84}, {"member": "In:Ga:Zn = 0:1:0, cooled at 10 K/ps", "note": "Over 31 values, with a standard error of about 0.18. In 8, the form leaves a lasting rearrangement of the film. In 2, the form lies over another that a wider search found at its site.", "r²SCAN": 0.77}]}, {"quantity": "the mean over a film of the change from the perfect film in the number of the cell's O other than a hydroxyl's with an initial-state shift of over +0.8 eV at charge −1 (with two electrons trapped on metals)", "methods_and_checks": ["Plane-wave PAW DFT in VASP 6.6.1, with the potentials In_d, Ga_d_GW, Zn, O and H, at 450 eV, in a periodic amorphous cell of about 72 metal atoms, made self-consistent at the one k-point (¼, ¼, ¼). Each run begins with a rough one in PBEsol, which in a charged cell gives a BRMIX warning, as it starts from neutral atoms. Every run is a single point at a structure that r²SCAN relaxed in our DFT code, in a cell that a learned potential had quenched. A defect's structure is a minimum from a search about one site. It needn't be the lowest there, nor its charge the stable one. The cell has one defect for about 100 O, and a uniform background cancels any charge. Its O are matched to the perfect film's by the least movement, which also names any vacant site, and a distance from the defect is from the nearest of that site and its H. r²SCAN and LAK are meta-GGAs, and HSE06 is a screened hybrid. A shift is a core electron's binding energy, as XPS sees it, less its element's mean in the perfect cell. An initial-state shift has no hole, and is that of the depth of r²SCAN's 1s level, for the metals too. A shift with the hole comes from the cost in total energy of taking an electron from one atom's O 1s, In 3d, Ga 2p or Zn 2p shell and out of the cell, while the valence electrons relax, without spin, and the atoms and the other core electrons are held. That cost less the 1s level's depth is set against its mean over eight O, or two atoms of that metal, drawn at random from the perfect cell, and the difference is added to the initial-state shift. A defect's cell is aligned with the perfect one on the levels of the half of the atoms that lie furthest from the defect. The atoms described are any hydroxyl's O, the nearest metal to any H on metal and, where electrons are trapped, the nearby metal or pair of metals whose spheres gain most s electrons in r²SCAN. Beside an H, those must also match the metals that hold the electrons in our DFT code. If that leaves no O or no metal, the most changed one is added, which is that within 4 Å whose 1s level the defect moves most, up or down. In, Ga and Zn count as bonded to O within 2.65, 2.35 and 2.5 Å, and to H within 2.45, 2.2 and 2.25, and H to O within 1.3. An initial-state shift can have the wrong sign beside a defect: in our first 450 or so defects, r²SCAN's hole added 0.4 to 1.0 eV at a hydroxyl, and took 0.3 to 1.0 eV from a metal with trapped electrons, 0.2 ± 0.1 from a hydride's metal and 0.1 ± 0.2 from an O beside a vacancy. Beside a charged defect that was alone, with no free carriers, the shifts would be roughly 0.2 eV higher for each positive charge and lower for each negative one, which can be 100% of them, and that isn't added. The few drawn atoms leave the zero of the shifts with a hole unsure by about 0.04 eV, or 8% of a shift of 0.5 eV. In five defects' cells, a cutoff of 600 eV or four k-points moved r²SCAN's shifts by at most 0.01 eV, or 2% of their mean size. Between gases, such shifts were within about 5% of those of PySCF with all electrons, though each metal had only two or three gases. No larger cell was tried, and no second code has repeated a film. Against hydroxyls' measured O 1s shifts in eight crystalline hydroxides and oxyhydroxides, r²SCAN's were 14% (0.16 eV) off on average, mostly too small, which passes our bar of 25%. LAK's and HSE06's were 12% off. In amorphous InGaZnO₄, ZnGa₂O₄ and ZnAl₂O₄, seven separations of O 1s from a metal's line, less the same in that metal's own oxide, were 92% (0.23 eV) off in r²SCAN, which misses that bar, though the sources themselves scatter by 0.1 to 0.3 eV. The shifts of metal–metal bonds in GaSe and InSe had the right sign and were 33% too small, but are too few for a test. No shift at a vacancy or a hydride was checked. Sites with no such form, which can be most of them, give no value. Two sites that lead to one form count once, and a quantity is over those that have it in all its methods. The methods share their atoms, so they can agree on a difference that is only the sample's scatter."], "members": [{"member": "In:Ga:Zn = 1:0:0, cooled at 30 K/ps", "note": "Over 35 values, with a standard error of about 0.14. In 28, the form is shallow in r²SCAN, and may ionise in a larger cell. In 26, the form leaves a lasting rearrangement of the film. In 35, the form is of a sort that in HSE06 is almost never as stable as charge +1, except in Ga-rich films with no In. In 4, the form relaxes to another structure in HSE06. In 11, the form lies over another that a wider search found at its site."}, {"member": "In:Ga:Zn = 3:1:0, cooled at 10 K/ps", "note": "Over 32 values, with a standard error of about 0.19. In 20, the form is shallow in r²SCAN, and may ionise in a larger cell. In 32, the form is of a sort that in HSE06 is almost never as stable as charge +1, except in Ga-rich films with no In. In 16, the form leaves a lasting rearrangement of the film. In 2, the form relaxes to another structure in HSE06. In 4, the form lies over another that a wider search found at its site."}, {"member": "In:Ga:Zn = 2:1:0, cooled at 10 K/ps", "note": "Over 33 values, with a standard error of about 0.24. In 17, the form is shallow in r²SCAN, and may ionise in a larger cell. In 15, the form leaves a lasting rearrangement of the film. In 33, the form is of a sort that in HSE06 is almost never as stable as charge +1, except in Ga-rich films with no In. In 4, the form relaxes to another structure in HSE06. In 6, the form lies over another that a wider search found at its site.", "r²SCAN": -0.55}, {"member": "In:Ga:Zn = 1:1:0, cooled at 10 K/ps", "note": "Over 32 values, with a standard error of about 0.15. In 23, the form leaves a lasting rearrangement of the film. In 32, the form is of a sort that in HSE06 is almost never as stable as charge +1, except in Ga-rich films with no In. In 10, the form is shallow in r²SCAN, and may ionise in a larger cell. In 2, the form relaxes to another structure in HSE06. In 4, the form lies over another that a wider search found at its site."}, {"member": "In:Ga:Zn = 1:2:0, cooled at 10 K/ps", "note": "Over 33 values, with a standard error of about 0.23. In 21, the form leaves a lasting rearrangement of the film. In 33, the form is of a sort that in HSE06 is almost never as stable as charge +1, except in Ga-rich films with no In. In 6, the form lies over another that a wider search found at its site. In 4, the form is shallow in r²SCAN, and may ionise in a larger cell. In 1, the form relaxes to another structure in HSE06.", "r²SCAN": -0.09}, {"member": "In:Ga:Zn = 1:5:0, cooled at 10 K/ps", "note": "Over 33 values, with a standard error of about 0.14. In 33, the form is of a sort that in HSE06 is almost never as stable as charge +1, except in Ga-rich films with no In. In 17, the form leaves a lasting rearrangement of the film. In 5, the form lies over another that a wider search found at its site. In 3, the form relaxes to another structure in HSE06. In 2, the form is shallow in r²SCAN, and may ionise in a larger cell.", "r²SCAN": -0.03}, {"member": "In:Ga:Zn = 0:1:0, cooled at 10 K/ps", "note": "Over 34 values, with a standard error of about 0.26. In 34, the form is of a sort that in HSE06 is almost never as stable as charge +1, except in Ga-rich films with no In. In 21, the form leaves a lasting rearrangement of the film. In 8, the form lies over another that a wider search found at its site. In 1, the form is shallow in r²SCAN, and may ionise in a larger cell.", "r²SCAN": -0.09}]}, {"quantity": "the mean over a film of the change from the perfect film in the number of the cell's O with an initial-state shift of over +0.8 eV at charge −1", "methods_and_checks": ["Plane-wave PAW DFT in VASP 6.6.1, with the potentials In_d, Ga_d_GW, Zn, O and H, at 450 eV, in a periodic amorphous cell of about 72 metal atoms, made self-consistent at the one k-point (¼, ¼, ¼). Each run begins with a rough one in PBEsol, which in a charged cell gives a BRMIX warning, as it starts from neutral atoms. Every run is a single point at a structure that r²SCAN relaxed in our DFT code, in a cell that a learned potential had quenched. A defect's structure is a minimum from a search about one site. It needn't be the lowest there, nor its charge the stable one. The cell has one defect for about 100 O, and a uniform background cancels any charge. Its O are matched to the perfect film's by the least movement, which also names any vacant site, and a distance from the defect is from the nearest of that site and its H. r²SCAN and LAK are meta-GGAs, and HSE06 is a screened hybrid. A shift is a core electron's binding energy, as XPS sees it, less its element's mean in the perfect cell. An initial-state shift has no hole, and is that of the depth of r²SCAN's 1s level, for the metals too. A shift with the hole comes from the cost in total energy of taking an electron from one atom's O 1s, In 3d, Ga 2p or Zn 2p shell and out of the cell, while the valence electrons relax, without spin, and the atoms and the other core electrons are held. That cost less the 1s level's depth is set against its mean over eight O, or two atoms of that metal, drawn at random from the perfect cell, and the difference is added to the initial-state shift. A defect's cell is aligned with the perfect one on the levels of the half of the atoms that lie furthest from the defect. The atoms described are any hydroxyl's O, the nearest metal to any H on metal and, where electrons are trapped, the nearby metal or pair of metals whose spheres gain most s electrons in r²SCAN. Beside an H, those must also match the metals that hold the electrons in our DFT code. If that leaves no O or no metal, the most changed one is added, which is that within 4 Å whose 1s level the defect moves most, up or down. In, Ga and Zn count as bonded to O within 2.65, 2.35 and 2.5 Å, and to H within 2.45, 2.2 and 2.25, and H to O within 1.3. An initial-state shift can have the wrong sign beside a defect: in our first 450 or so defects, r²SCAN's hole added 0.4 to 1.0 eV at a hydroxyl, and took 0.3 to 1.0 eV from a metal with trapped electrons, 0.2 ± 0.1 from a hydride's metal and 0.1 ± 0.2 from an O beside a vacancy. Beside a charged defect that was alone, with no free carriers, the shifts would be roughly 0.2 eV higher for each positive charge and lower for each negative one, which can be 100% of them, and that isn't added. The few drawn atoms leave the zero of the shifts with a hole unsure by about 0.04 eV, or 8% of a shift of 0.5 eV. In five defects' cells, a cutoff of 600 eV or four k-points moved r²SCAN's shifts by at most 0.01 eV, or 2% of their mean size. Between gases, such shifts were within about 5% of those of PySCF with all electrons, though each metal had only two or three gases. No larger cell was tried, and no second code has repeated a film. Against hydroxyls' measured O 1s shifts in eight crystalline hydroxides and oxyhydroxides, r²SCAN's were 14% (0.16 eV) off on average, mostly too small, which passes our bar of 25%. LAK's and HSE06's were 12% off. In amorphous InGaZnO₄, ZnGa₂O₄ and ZnAl₂O₄, seven separations of O 1s from a metal's line, less the same in that metal's own oxide, were 92% (0.23 eV) off in r²SCAN, which misses that bar, though the sources themselves scatter by 0.1 to 0.3 eV. The shifts of metal–metal bonds in GaSe and InSe had the right sign and were 33% too small, but are too few for a test. No shift at a vacancy or a hydride was checked. Sites with no such form, which can be most of them, give no value. Two sites that lead to one form count once, and a quantity is over those that have it in all its methods. The methods share their atoms, so they can agree on a difference that is only the sample's scatter."], "members": [{"member": "In:Ga:Zn = 1:0:0, cooled at 30 K/ps", "note": "Over 28 values, with a standard error of about 0.09. In 9, the form leaves a lasting rearrangement of the film. In 28, the form is of a sort that usually isn't the lowest at this charge. In 1, the form lies over another that a wider search found at its site. In 1, the form relaxes to another structure in HSE06."}, {"member": "In:Ga:Zn = 3:1:0, cooled at 10 K/ps", "note": "Over 34 values, with a standard error of about 0.19. In 11, the form leaves a lasting rearrangement of the film. In 34, the form is of a sort that usually isn't the lowest at this charge. In 1, the form relaxes to another structure in HSE06. In 3, the form lies over another that a wider search found at its site. In 1, the form is shallow in r²SCAN, and may ionise in a larger cell."}, {"member": "In:Ga:Zn = 2:1:0, cooled at 10 K/ps", "note": "Over 32 values, with a standard error of about 0.21. In 32, the form is of a sort that usually isn't the lowest at this charge. In 13, the form leaves a lasting rearrangement of the film. In 2, the form relaxes to another structure in HSE06.", "r²SCAN": -0.59}, {"member": "In:Ga:Zn = 1:1:0, cooled at 10 K/ps", "note": "Over 32 values, with a standard error of about 0.19. In 32, the form is of a sort that usually isn't the lowest at this charge. In 10, the form leaves a lasting rearrangement of the film.", "r²SCAN": -0.28}, {"member": "In:Ga:Zn = 1:2:0, cooled at 10 K/ps", "note": "Over 32 values, with a standard error of about 0.21. In 32, the form is of a sort that usually isn't the lowest at this charge. In 9, the form leaves a lasting rearrangement of the film. In 1, the form lies over another that a wider search found at its site."}, {"member": "In:Ga:Zn = 1:5:0, cooled at 10 K/ps", "note": "Over 32 values, with a standard error of about 0.24. In 32, the form is of a sort that usually isn't the lowest at this charge. In 7, the form leaves a lasting rearrangement of the film. In 1, the form lies over another that a wider search found at its site."}, {"member": "In:Ga:Zn = 0:1:0, cooled at 10 K/ps", "note": "Over 33 values, with a standard error of about 0.18. In 33, the form is of a sort that usually isn't the lowest at this charge. In 1, the form relaxes to another structure in HSE06. In 9, the form leaves a lasting rearrangement of the film. In 1, the form lies over another that a wider search found at its site.", "r²SCAN": -0.15}]}, {"quantity": "the mean over a film of the Ga 2p shift of a metal with a share of the trapped electrons at charge −1 (with two electrons trapped on metals), with the hole, in eV", "methods_and_checks": ["Plane-wave PAW DFT in VASP 6.6.1, with the potentials In_d, Ga_d_GW, Zn, O and H, at 450 eV, in a periodic amorphous cell of about 72 metal atoms, made self-consistent at the one k-point (¼, ¼, ¼). Each run begins with a rough one in PBEsol, which in a charged cell gives a BRMIX warning, as it starts from neutral atoms. Every run is a single point at a structure that r²SCAN relaxed in our DFT code, in a cell that a learned potential had quenched. A defect's structure is a minimum from a search about one site. It needn't be the lowest there, nor its charge the stable one. The cell has one defect for about 100 O, and a uniform background cancels any charge. Its O are matched to the perfect film's by the least movement, which also names any vacant site, and a distance from the defect is from the nearest of that site and its H. r²SCAN and LAK are meta-GGAs, and HSE06 is a screened hybrid. A shift is a core electron's binding energy, as XPS sees it, less its element's mean in the perfect cell. An initial-state shift has no hole, and is that of the depth of r²SCAN's 1s level, for the metals too. A shift with the hole comes from the cost in total energy of taking an electron from one atom's O 1s, In 3d, Ga 2p or Zn 2p shell and out of the cell, while the valence electrons relax, without spin, and the atoms and the other core electrons are held. That cost less the 1s level's depth is set against its mean over eight O, or two atoms of that metal, drawn at random from the perfect cell, and the difference is added to the initial-state shift. A defect's cell is aligned with the perfect one on the levels of the half of the atoms that lie furthest from the defect. The atoms described are any hydroxyl's O, the nearest metal to any H on metal and, where electrons are trapped, the nearby metal or pair of metals whose spheres gain most s electrons in r²SCAN. Beside an H, those must also match the metals that hold the electrons in our DFT code. If that leaves no O or no metal, the most changed one is added, which is that within 4 Å whose 1s level the defect moves most, up or down. In, Ga and Zn count as bonded to O within 2.65, 2.35 and 2.5 Å, and to H within 2.45, 2.2 and 2.25, and H to O within 1.3. An initial-state shift can have the wrong sign beside a defect: in our first 450 or so defects, r²SCAN's hole added 0.4 to 1.0 eV at a hydroxyl, and took 0.3 to 1.0 eV from a metal with trapped electrons, 0.2 ± 0.1 from a hydride's metal and 0.1 ± 0.2 from an O beside a vacancy. Beside a charged defect that was alone, with no free carriers, the shifts would be roughly 0.2 eV higher for each positive charge and lower for each negative one, which can be 100% of them, and that isn't added. The few drawn atoms leave the zero of the shifts with a hole unsure by about 0.04 eV, or 8% of a shift of 0.5 eV. In five defects' cells, a cutoff of 600 eV or four k-points moved r²SCAN's shifts by at most 0.01 eV, or 2% of their mean size. Between gases, such shifts were within about 5% of those of PySCF with all electrons, though each metal had only two or three gases. No larger cell was tried, and no second code has repeated a film. Against hydroxyls' measured O 1s shifts in eight crystalline hydroxides and oxyhydroxides, r²SCAN's were 14% (0.16 eV) off on average, mostly too small, which passes our bar of 25%. LAK's and HSE06's were 12% off. In amorphous InGaZnO₄, ZnGa₂O₄ and ZnAl₂O₄, seven separations of O 1s from a metal's line, less the same in that metal's own oxide, were 92% (0.23 eV) off in r²SCAN, which misses that bar, though the sources themselves scatter by 0.1 to 0.3 eV. The shifts of metal–metal bonds in GaSe and InSe had the right sign and were 33% too small, but are too few for a test. No shift at a vacancy or a hydride was checked. Sites with no such form, which can be most of them, give no value. Two sites that lead to one form count once, and a quantity is over those that have it in all its methods. The methods share their atoms, so they can agree on a difference that is only the sample's scatter."], "members": [{"member": "In:Ga:Zn = 3:1:0, cooled at 10 K/ps", "note": "Over 8 values, with a standard error of about 0.10. In 8, the form is of a sort that in HSE06 is almost never as stable as charge +1, except in Ga-rich films with no In. In 3, the form leaves a lasting rearrangement of the film. In 4, the form is shallow in r²SCAN, and may ionise in a larger cell. In 2, the form lies over another that a wider search found at its site. In 1, the form relaxes to another structure in HSE06.", "r²SCAN": -0.43, "LAK": -0.5, "HSE06": -0.5}, {"member": "In:Ga:Zn = 2:1:0, cooled at 10 K/ps", "note": "Over 10 values, with a standard error of about 0.07. In 6, the form is shallow in r²SCAN, and may ionise in a larger cell. In 6, the form leaves a lasting rearrangement of the film. In 10, the form is of a sort that in HSE06 is almost never as stable as charge +1, except in Ga-rich films with no In. In 3, the form lies over another that a wider search found at its site. In 1, the form relaxes to another structure in HSE06.", "r²SCAN": -0.5, "LAK": -0.56, "HSE06": -0.55}, {"member": "In:Ga:Zn = 1:1:0, cooled at 10 K/ps", "note": "Over 11 values, with a standard error of about 0.10. In 9, the form leaves a lasting rearrangement of the film. In 11, the form is of a sort that in HSE06 is almost never as stable as charge +1, except in Ga-rich films with no In. In 4, the form is shallow in r²SCAN, and may ionise in a larger cell. In 1, the form lies over another that a wider search found at its site.", "r²SCAN": -0.6, "LAK": -0.65, "HSE06": -0.65}, {"member": "In:Ga:Zn = 1:2:0, cooled at 10 K/ps", "note": "Over 19 values, with a standard error of about 0.06. In 14, the form leaves a lasting rearrangement of the film. In 19, the form is of a sort that in HSE06 is almost never as stable as charge +1, except in Ga-rich films with no In. In 4, the form lies over another that a wider search found at its site. In 1, the form relaxes to another structure in HSE06.", "r²SCAN": -0.46, "LAK": -0.49, "HSE06": -0.48}, {"member": "In:Ga:Zn = 1:5:0, cooled at 10 K/ps", "note": "Over 35 values, with a standard error of about 0.04. In 35, the form is of a sort that in HSE06 is almost never as stable as charge +1, except in Ga-rich films with no In. In 20, the form leaves a lasting rearrangement of the film. In 4, the form lies over another that a wider search found at its site. In 5, the form relaxes to another structure in HSE06. In 1, the form is shallow in r²SCAN, and may ionise in a larger cell.", "r²SCAN": -0.51, "LAK": -0.54, "HSE06": -0.56}, {"member": "In:Ga:Zn = 0:1:0, cooled at 10 K/ps", "note": "Over 60 values, with a standard error of about 0.04. In 60, the form is of a sort that in HSE06 is almost never as stable as charge +1, except in Ga-rich films with no In. In 39, the form leaves a lasting rearrangement of the film. In 11, the form lies over another that a wider search found at its site. In 1, the form is shallow in r²SCAN, and may ionise in a larger cell.", "r²SCAN": -0.58, "LAK": -0.61, "HSE06": -0.63}], "agreement": {"all methods": {"on_each_member's_sign": {"agree": 6, "disagree": 0}, "on_each_pair's_order": {"agree": 1, "disagree": 0, "too_close_to_tell": 14}}, "LAK against r²SCAN": {"on_each_member's_sign": {"agree": 6, "disagree": 0}, "on_each_pair's_order": {"agree": 1, "disagree": 0, "too_close_to_tell": 14}, "mean_difference": -0.045, "mean_absolute_difference_as_percent_of_the_mean_size": 8.8, "mean_absolute_difference_in_changes_between_members_as_percent_of_their_mean_size": null}, "HSE06 against r²SCAN": {"on_each_member's_sign": {"agree": 6, "disagree": 0}, "on_each_pair's_order": {"agree": 1, "disagree": 0, "too_close_to_tell": 14}, "mean_difference": -0.0483, "mean_absolute_difference_as_percent_of_the_mean_size": 9.4, "mean_absolute_difference_in_changes_between_members_as_percent_of_their_mean_size": null}}}, {"quantity": "the mean over a film of the Ga 2p shift of the most changed metal within 4 Å at charge +1, with the hole, in eV", "methods_and_checks": ["Plane-wave PAW DFT in VASP 6.6.1, with the potentials In_d, Ga_d_GW, Zn, O and H, at 450 eV, in a periodic amorphous cell of about 72 metal atoms, made self-consistent at the one k-point (¼, ¼, ¼). Each run begins with a rough one in PBEsol, which in a charged cell gives a BRMIX warning, as it starts from neutral atoms. Every run is a single point at a structure that r²SCAN relaxed in our DFT code, in a cell that a learned potential had quenched. A defect's structure is a minimum from a search about one site. It needn't be the lowest there, nor its charge the stable one. The cell has one defect for about 100 O, and a uniform background cancels any charge. Its O are matched to the perfect film's by the least movement, which also names any vacant site, and a distance from the defect is from the nearest of that site and its H. r²SCAN and LAK are meta-GGAs, and HSE06 is a screened hybrid. A shift is a core electron's binding energy, as XPS sees it, less its element's mean in the perfect cell. An initial-state shift has no hole, and is that of the depth of r²SCAN's 1s level, for the metals too. A shift with the hole comes from the cost in total energy of taking an electron from one atom's O 1s, In 3d, Ga 2p or Zn 2p shell and out of the cell, while the valence electrons relax, without spin, and the atoms and the other core electrons are held. That cost less the 1s level's depth is set against its mean over eight O, or two atoms of that metal, drawn at random from the perfect cell, and the difference is added to the initial-state shift. A defect's cell is aligned with the perfect one on the levels of the half of the atoms that lie furthest from the defect. The atoms described are any hydroxyl's O, the nearest metal to any H on metal and, where electrons are trapped, the nearby metal or pair of metals whose spheres gain most s electrons in r²SCAN. Beside an H, those must also match the metals that hold the electrons in our DFT code. If that leaves no O or no metal, the most changed one is added, which is that within 4 Å whose 1s level the defect moves most, up or down. In, Ga and Zn count as bonded to O within 2.65, 2.35 and 2.5 Å, and to H within 2.45, 2.2 and 2.25, and H to O within 1.3. An initial-state shift can have the wrong sign beside a defect: in our first 450 or so defects, r²SCAN's hole added 0.4 to 1.0 eV at a hydroxyl, and took 0.3 to 1.0 eV from a metal with trapped electrons, 0.2 ± 0.1 from a hydride's metal and 0.1 ± 0.2 from an O beside a vacancy. Beside a charged defect that was alone, with no free carriers, the shifts would be roughly 0.2 eV higher for each positive charge and lower for each negative one, which can be 100% of them, and that isn't added. The few drawn atoms leave the zero of the shifts with a hole unsure by about 0.04 eV, or 8% of a shift of 0.5 eV. In five defects' cells, a cutoff of 600 eV or four k-points moved r²SCAN's shifts by at most 0.01 eV, or 2% of their mean size. Between gases, such shifts were within about 5% of those of PySCF with all electrons, though each metal had only two or three gases. No larger cell was tried, and no second code has repeated a film. Against hydroxyls' measured O 1s shifts in eight crystalline hydroxides and oxyhydroxides, r²SCAN's were 14% (0.16 eV) off on average, mostly too small, which passes our bar of 25%. LAK's and HSE06's were 12% off. In amorphous InGaZnO₄, ZnGa₂O₄ and ZnAl₂O₄, seven separations of O 1s from a metal's line, less the same in that metal's own oxide, were 92% (0.23 eV) off in r²SCAN, which misses that bar, though the sources themselves scatter by 0.1 to 0.3 eV. The shifts of metal–metal bonds in GaSe and InSe had the right sign and were 33% too small, but are too few for a test. No shift at a vacancy or a hydride was checked. Sites with no such form, which can be most of them, give no value. Two sites that lead to one form count once, and a quantity is over those that have it in all its methods. The methods share their atoms, so they can agree on a difference that is only the sample's scatter."], "members": [{"member": "In:Ga:Zn = 3:1:0, cooled at 10 K/ps", "note": "Over 8 values, with a standard error of about 0.08. In 2, the form leaves a lasting rearrangement of the film. In 1, the form relaxes to another structure in HSE06."}, {"member": "In:Ga:Zn = 2:1:0, cooled at 10 K/ps", "note": "Over 14 values, with a standard error of about 0.04. In 1, the form lies over another that a wider search found at its site. In 1, the form leaves a lasting rearrangement of the film.", "r²SCAN": 0.15, "LAK": 0.17, "HSE06": 0.15}, {"member": "In:Ga:Zn = 1:1:0, cooled at 10 K/ps", "note": "Over 13 values, with a standard error of about 0.08. In 2, the form leaves a lasting rearrangement of the film. In 1, the form lies over another that a wider search found at its site.", "r²SCAN": 0.3, "LAK": 0.3}, {"member": "In:Ga:Zn = 1:2:0, cooled at 10 K/ps", "note": "Over 21 values, with a standard error of about 0.05. In 5, the form leaves a lasting rearrangement of the film. In 2, the form lies over another that a wider search found at its site.", "r²SCAN": 0.23}, {"member": "In:Ga:Zn = 1:5:0, cooled at 10 K/ps", "note": "Over 24 values, with a standard error of about 0.06. In 5, the form leaves a lasting rearrangement of the film. In 2, the form lies over another that a wider search found at its site.", "r²SCAN": 0.17, "LAK": 0.17, "HSE06": 0.17}, {"member": "In:Ga:Zn = 0:1:0, cooled at 10 K/ps", "note": "Over 31 values, with a standard error of about 0.06. In 8, the form leaves a lasting rearrangement of the film. In 2, the form lies over another that a wider search found at its site.", "LAK": 0.28, "HSE06": 0.28}]}, {"quantity": "the mean over a film of the Ga 2p shift of the nearest metal to an H on metal at charge −1, with the hole, in eV", "methods_and_checks": ["Plane-wave PAW DFT in VASP 6.6.1, with the potentials In_d, Ga_d_GW, Zn, O and H, at 450 eV, in a periodic amorphous cell of about 72 metal atoms, made self-consistent at the one k-point (¼, ¼, ¼). Each run begins with a rough one in PBEsol, which in a charged cell gives a BRMIX warning, as it starts from neutral atoms. Every run is a single point at a structure that r²SCAN relaxed in our DFT code, in a cell that a learned potential had quenched. A defect's structure is a minimum from a search about one site. It needn't be the lowest there, nor its charge the stable one. The cell has one defect for about 100 O, and a uniform background cancels any charge. Its O are matched to the perfect film's by the least movement, which also names any vacant site, and a distance from the defect is from the nearest of that site and its H. r²SCAN and LAK are meta-GGAs, and HSE06 is a screened hybrid. A shift is a core electron's binding energy, as XPS sees it, less its element's mean in the perfect cell. An initial-state shift has no hole, and is that of the depth of r²SCAN's 1s level, for the metals too. A shift with the hole comes from the cost in total energy of taking an electron from one atom's O 1s, In 3d, Ga 2p or Zn 2p shell and out of the cell, while the valence electrons relax, without spin, and the atoms and the other core electrons are held. That cost less the 1s level's depth is set against its mean over eight O, or two atoms of that metal, drawn at random from the perfect cell, and the difference is added to the initial-state shift. A defect's cell is aligned with the perfect one on the levels of the half of the atoms that lie furthest from the defect. The atoms described are any hydroxyl's O, the nearest metal to any H on metal and, where electrons are trapped, the nearby metal or pair of metals whose spheres gain most s electrons in r²SCAN. Beside an H, those must also match the metals that hold the electrons in our DFT code. If that leaves no O or no metal, the most changed one is added, which is that within 4 Å whose 1s level the defect moves most, up or down. In, Ga and Zn count as bonded to O within 2.65, 2.35 and 2.5 Å, and to H within 2.45, 2.2 and 2.25, and H to O within 1.3. An initial-state shift can have the wrong sign beside a defect: in our first 450 or so defects, r²SCAN's hole added 0.4 to 1.0 eV at a hydroxyl, and took 0.3 to 1.0 eV from a metal with trapped electrons, 0.2 ± 0.1 from a hydride's metal and 0.1 ± 0.2 from an O beside a vacancy. Beside a charged defect that was alone, with no free carriers, the shifts would be roughly 0.2 eV higher for each positive charge and lower for each negative one, which can be 100% of them, and that isn't added. The few drawn atoms leave the zero of the shifts with a hole unsure by about 0.04 eV, or 8% of a shift of 0.5 eV. In five defects' cells, a cutoff of 600 eV or four k-points moved r²SCAN's shifts by at most 0.01 eV, or 2% of their mean size. Between gases, such shifts were within about 5% of those of PySCF with all electrons, though each metal had only two or three gases. No larger cell was tried, and no second code has repeated a film. Against hydroxyls' measured O 1s shifts in eight crystalline hydroxides and oxyhydroxides, r²SCAN's were 14% (0.16 eV) off on average, mostly too small, which passes our bar of 25%. LAK's and HSE06's were 12% off. In amorphous InGaZnO₄, ZnGa₂O₄ and ZnAl₂O₄, seven separations of O 1s from a metal's line, less the same in that metal's own oxide, were 92% (0.23 eV) off in r²SCAN, which misses that bar, though the sources themselves scatter by 0.1 to 0.3 eV. The shifts of metal–metal bonds in GaSe and InSe had the right sign and were 33% too small, but are too few for a test. No shift at a vacancy or a hydride was checked. Sites with no such form, which can be most of them, give no value. Two sites that lead to one form count once, and a quantity is over those that have it in all its methods. The methods share their atoms, so they can agree on a difference that is only the sample's scatter."], "members": [{"member": "In:Ga:Zn = 3:1:0, cooled at 10 K/ps", "note": "Over 8 values, with a standard error of about 0.08. In 4, the form leaves a lasting rearrangement of the film. In 8, the form is of a sort that usually isn't the lowest at this charge. In 2, the form lies over another that a wider search found at its site."}, {"member": "In:Ga:Zn = 2:1:0, cooled at 10 K/ps", "note": "Over 11 values, with a standard error of about 0.07. In 11, the form is of a sort that usually isn't the lowest at this charge. In 3, the form leaves a lasting rearrangement of the film. In 2, the form relaxes to another structure in HSE06.", "LAK": -0.35, "HSE06": -0.36}, {"member": "In:Ga:Zn = 1:1:0, cooled at 10 K/ps", "note": "Over 20 values, with a standard error of about 0.05. In 20, the form is of a sort that usually isn't the lowest at this charge. In 6, the form leaves a lasting rearrangement of the film."}, {"member": "In:Ga:Zn = 1:2:0, cooled at 10 K/ps", "note": "Over 22 values, with a standard error of about 0.05. In 22, the form is of a sort that usually isn't the lowest at this charge. In 6, the form leaves a lasting rearrangement of the film. In 1, the form lies over another that a wider search found at its site.", "r²SCAN": -0.29, "LAK": -0.29}, {"member": "In:Ga:Zn = 1:5:0, cooled at 10 K/ps", "note": "Over 29 values, with a standard error of about 0.05. In 29, the form is of a sort that usually isn't the lowest at this charge. In 5, the form leaves a lasting rearrangement of the film. In 1, the form lies over another that a wider search found at its site.", "r²SCAN": -0.3, "LAK": -0.3}, {"member": "In:Ga:Zn = 0:1:0, cooled at 10 K/ps", "note": "Over 33 values, with a standard error of about 0.04. In 33, the form is of a sort that usually isn't the lowest at this charge. In 1, the form relaxes to another structure in HSE06. In 9, the form leaves a lasting rearrangement of the film. In 1, the form lies over another that a wider search found at its site.", "r²SCAN": -0.39, "LAK": -0.39}]}]}